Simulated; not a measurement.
{"formula": "Ti4CrC5", "space_group": "R-3m", "property": "surface energy and work function", "of": {"face": "(1 0 -1 1)", "termination": "half a plane of Ti, with half a plane of C at 0.79 Å, Ti at 1.05 Å, C at 1.30 Å, half a plane of Ti at 1.57 Å and C at 1.84 Å beneath it as cut"}, "method": {"name": "r²SCAN on a slab", "program": "dft", "known_error": "In our r²SCAN tests on four faces of Fe and Ni, work functions were 0.25 to 1.0 eV too low, and Fe's mean surface energy matched measurement; other magnets' are untested."}, "notes": ["The slab was started in the crystal's magnetic order, and no other was tried at the face.", "The surface stress is rough: in our test on one face of a metal, it went from 0.8 to 1.9 N/m with the mesh and the thickness.", "The moments are sizes, for each element's outermost atoms, however deep those lie. Each is within a sphere whose radius is about 0.4 of its atom's shortest bond, so a change in that bond at the face changes the value by that alone.", "The cut isn't flat, but goes round some atoms.", "The cut breaks 34.7 Ti–Ti (3.04 to 3.06 Å), 29.3 Ti–C (2.15 to 2.16 Å), 5.3 Cr–C (2.09 Å), 5.3 Cr–Cr (3.04 Å) and 5.3 Ti–Cr (2.97 Å) bonds per nm², for the two new faces together.", "The slab is bare and stoichiometric. A learned potential (PET-OMat) chose its cut and starting positions, from which r²SCAN relaxed it. A reconstruction may have been missed, and no other thickness was tried.", "The remaining notes are on the crystal's structure and ground state.", "r²SCAN puts the magnetic metals Cr, Fe and Co too low in energy beside many of their compounds, so one that has been made can seem unstable, most of all where that element is among its competing phases.", "r²SCAN can give a metal moments that are too large, or that the real one lacks, and can choose the wrong order."], "caution": "Some of these results are doubtful; see the notes after them.", "structure": {"cell": {"a": 3.04, "c": 36.906}, "sites": [["Ti", "6c", 0, 0, 0.2005], ["Ti", "6c", 0, 0, 0.3983], ["Cr", "3a", 0, 0, 0], ["C", "3b", 0, 0, 0.5], ["C", "6c", 0, 0, 0.0985], ["C", "6c", 0, 0, 0.3027]], "relaxed_in": "r²SCAN", "starting_structure": "a calculated one from the Materials Project", "slab": {"atoms": 80, "thickness_A": 10.5, "surface_cell": {"a": 3.04, "b": 24.67, "gamma": 90.0}}}, "values": {"surface_energy_J_per_m2": 3.3, "work_function_eV": 3.9, "tensile_surface_stress_averaged_over_directions_N_per_m": -2.7, "outer_atoms_move_out_from_slab_middle_A": {"Ti": -0.12}, "moment_within_spheres_of_topmost_atoms_μB": {"Cr": 1.04}, "their_moment_within_spheres_in_the_crystal_μB": {"Cr": 1.75}}, "ground_state": {"method": "r²SCAN", "program": "dft", "energy_above_hull_meV_per_atom": 30, "magnetic_order": "antiferromagnetic", "kind_of_order_is_decided_in_this_method": false}, "notes_on_the_results": {"notes": ["Relaxing forms new C–C bonds of 1.59 Å.", "It moves C atoms by up to 1.7 Å, so the values are of a face that has rearranged, and may no longer end as it was cut.", "Another cut of this face gives 3.3 J/m².", "The remaining notes are on the crystal's structure and ground state.", "The magnetic order is undecided, since the lowest states are too close to rank with confidence."]}, "run_times": {"this_property": ["The learned potential PET-OMat, first guess at the structure, which DFT may not use (20 atoms): 8 s on 4 vCPUs (Intel Xeon).", "The learned potential PET-OMat, screening and relaxations of candidate slabs, 4 runs: from 49 s (at most 96 atoms, 1 face) to 3.3 min (at most 170 atoms, 10 faces) on 16 vCPUs, summing to 6.8 min.", "r²SCAN relaxation in a fixed cell, 4 runs (spin-polarised, cell with vacuum): from 93 s (40 atoms, 84 k-points, 5 steps) to 6.5 min (80 atoms, 24 k-points, 8 steps) on 16 vCPUs (Intel Xeon), summing to 19 min.", "r²SCAN single point, 7 runs (spin-polarised): from 1.9 min (20 atoms, 1,350 k-points) to 8.0 min (80 atoms, 54 k-points, cell with vacuum) on 16 vCPUs (Intel Xeon), summing to 33 min.", "Together these used 16 vCPU-hours.", "These runs were for 4 cuts of its faces together."]}}